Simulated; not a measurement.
{"formula": "MgO", "space_group": "Fm-3m", "property": "a dopant's or impurity's charge states, levels and formation energy", "of": {"defect": "Ba on Mg's site"}, "series": ["Guests on Mg's site in MgO (Fm-3m)", "Ba on Mg's site in different crystals"], "results": {"r²SCAN": {"method": {"name": "r²SCAN supercell at one k-point, searched from several starting structures in PBEsol, corrected for its size, and set against HSE06's band edges, with the energies of the states that are stable or nearly so from a larger supercell of 160 atoms", "program": "VASP 6.6.1 for the supercells and the alignment of the band edges, and our DFT code for the host's permittivities, gap in HSE06 and competing phases, with our own scripts for the search, the relaxations and the size correction", "known_error": "As it's run here, against 16 measured levels of s and p elements on a site (12 in Si or Ge), this method was 0.09 eV off on average, or 7% of the gap (34% at worst), where guessing mid-gap is 31% off. That passed our mark. It gave no value for 2 more. The tests of the method as it's run here weren't blind: the calculation, and our rules for which values count, were refined after results on those cases had been seen, though nothing was fitted to them. Localised holes have come out as much as 0.8 eV too deep, which for Zn in Ga₂O₃ was 108% of the measured depth. Formation energies were checked only for 8 interstitial 3d metals in Si, and were 0.43 eV (16%) from measured ones on average, and mostly too low.", "formation_energies": "They are VASP's, all lowered by 0.03 eV, which is our DFT code's difference from it on single points at a charge of 0, each with its own elements. That is because VASP's PAW files here are lighter."}, "values": {"host_band_gap_in_HSE06_eV": 6.54, "stable_charges": [1, 0], "further_charges_may_be_stable": true, "transition_levels": [{"charges": "+1/0", "rests_on": "the carrier's orbital in the distorted cell without it, which avoids self-interaction", "above_valence_band_eV": 1.25, "below_conduction_band_eV": 5.29, "kind": "hole localised at the defect"}], "formation_energy_with_fermi_level_at_valence_band_top_eV": {"+1": 4.27, "0": 5.52}, "formation_energy_with_fermi_level_in_mid_gap_eV": 5.52, "growth_for_these_energies": {"favours_the_defect": "most", "chemical_potentials_from_elements_at_0_K_eV": {"Ba": -4.4, "Mg": -4.85}, "in_equilibrium_with": ["solid BaO from the Materials Project"]}, "unpaired_electrons": {"+1": 1, "0": 0}, "capture_of_a_carrier": {"charge_before": 1, "captures": "electron", "zero_phonon_line_eV": 5.29, "relaxation_energy_eV": 1.02, "mean_phonon_energy_meV": 77, "huang_rhys_factor": 13.3, "classical_barrier_to_nonradiative_capture_eV": 4.43, "emission_peak_if_radiative_eV": 4.26, "emission_width_at_300_K_eV": 0.7}}, "bader_charges": {"method": "Bader's partition of r²SCAN's density in our DFT code, on VASP's structures and spins, in units of e. They are usually much smaller than formal charges.", "by_the_cell's_charge": {"0": {"guest": 1.33, "atom_that_it_replaces": 1.74, "nearest_neighbours": [{"element": "O", "count": 6, "mean_charge": -1.67, "in_the_perfect_crystal": -1.74}]}}}, "second_code": {"method": "Our DFT code repeated the stable states in r²SCAN as single points on VASP's structures and spins, with its own PAW files and its own energies of the elements. It then searched each for a lower electronic state, with the spin free and the atoms held. The structures, the band edges, any change in a larger supercell and any hydrogen-like estimate are taken from the first calculation, so those aren't checked. For a localised carrier only the closed shell at its structure was repeated, since its energy is taken from that.", "levels_above_valence_band": {"(+1/0)": {"VASP_eV": 1.25, "dft_eV": 1.25, "difference_as_percent_of_the_gap": 0.0}}, "formation_energy_from_the_elements_in_mid_gap": {"VASP_eV": 5.99, "dft_eV": 5.96, "difference_as_percent": -0.5}, "search_by_charge": {"0": "It found no state more than 0.05 eV lower."}}}, "HSE06": {"method": {"name": "HSE06 supercell at one k-point, with the atoms relaxed from where r²SCAN left them after a search in PBEsol, and corrected for its size, with r²SCAN's changes of energy in a larger supercell of 160 atoms", "program": "Our DFT code, after the semilocal runs in VASP 6.6.1, with our own scripts for the search, the relaxations and the size correction", "known_error": "As it's run here, against 18 measured levels of s and p elements on a site (13 in Si or Ge), this method was 0.08 eV off on average, or 9% of the gap (36% at worst), and mostly too high, where guessing mid-gap is 32% off. That passed our mark. The tests of the method as it's run here weren't blind: the calculation, and our rules for which values count, were refined after results on those cases had been seen, though nothing was fitted to them. It usually binds a localised hole less deeply than the study in r²SCAN does."}, "values": {"host_band_gap_eV": 6.54, "stable_charges": [1, 0], "transition_levels": [{"charges": "+1/0", "above_valence_band_eV": 0.56, "below_conduction_band_eV": 5.98}], "capture_of_a_carrier": {"charge_before": 1, "captures": "electron", "zero_phonon_line_eV": 5.98, "relaxation_energy_eV": 1.08, "mean_phonon_energy_meV": 77, "huang_rhys_factor": 14.0, "classical_barrier_to_nonradiative_capture_eV": 5.59, "emission_peak_if_radiative_eV": 4.9, "emission_width_at_300_K_eV": 0.71}}}, "DD-RSH-CAM": {"method": {"name": "DD-RSH-CAM supercell at one k-point, with the atoms relaxed from where r²SCAN left them after a search in PBEsol, and corrected for its size, with r²SCAN's changes of energy in a larger supercell of 160 atoms", "program": "Our DFT code, after the semilocal runs in VASP 6.6.1, with our own scripts for the search, the relaxations and the size correction", "known_error": "As it's run here, against 16 measured levels of s and p elements on a site (13 in Si or Ge), this method was 0.10 eV off on average, or 10% of the gap (42% at worst), and mostly too high, where guessing mid-gap is 31% off. That passed our mark. It gave no value for 2 more. The tests of the method as it's run here weren't blind: the calculation, and our rules for which values count, were refined after results on those cases had been seen, though nothing was fitted to them. Localised holes have come out over 1 eV too deep, which for Li in MgO is over 150% of the measured depth."}, "values": {"host_band_gap_eV": 8.53, "stable_charges": [3, 2, 1, 0], "transition_levels": [{"charges": "+3/+2", "above_valence_band_eV": 0.64, "below_conduction_band_eV": 7.89}, {"charges": "+2/+1", "above_valence_band_eV": 1.18, "below_conduction_band_eV": 7.35}, {"charges": "+1/0", "above_valence_band_eV": 1.74, "below_conduction_band_eV": 6.79}], "capture_of_a_carrier": {"charge_before": 1, "captures": "electron", "zero_phonon_line_eV": 6.79, "relaxation_energy_eV": 1.23, "mean_phonon_energy_meV": 73, "huang_rhys_factor": 16.8, "classical_barrier_to_nonradiative_capture_eV": 6.31, "emission_peak_if_radiative_eV": 5.56, "emission_width_at_300_K_eV": 0.75}}}}, "agreement": "The functionals r²SCAN, HSE06 and DD-RSH-CAM agree that this defect can turn positive (a donor level), but not on its charges: in r²SCAN and HSE06 it is stable at a charge of +1 and 0; in DD-RSH-CAM at +3, +2, +1 and 0. A level counts here however deep it is, and needn't dope the crystal. In r²SCAN a state at a disputed charge isn't counted, so that difference may not be real. Further charges may be stable in r²SCAN. The one level that can be compared is (+1/0): r²SCAN, HSE06 and DD-RSH-CAM put it 19%, 9% and 20% of the way up their gaps, and differ by 11% of the gap. These results aren't independent: the hybrids start from r²SCAN's structures and spins, or from each other's, and try no other charge, and r²SCAN takes HSE06's band edges.", "formation_energy_from_the_elements_in_mid_gap": {"about": "The guest comes from its element at 0 K, and any atom that it replaces returns to its own, so no compound limits their chemical potentials. The Fermi level is in the middle of HSE06's gap, and each method has its own lowest charge there. The elements have r²SCAN's structures and magnetic orders in each method, but for weak moments and moves worth under 0.05 eV, and any change that r²SCAN found in a larger supercell is added in each. Unless it's noted otherwise, the r²SCAN and rev-vdW-DF2 values are VASP's, shifted by our DFT code's difference from it on single points in r²SCAN. The HSE06 value comes from the same code and supercells as its levels, with no dispersion forces. The rev-vdW-DF2 value comes from single points in VASP on r²SCAN's structures and spins, at each charge within 0.5 eV of the lowest in r²SCAN. HSE06's and rev-vdW-DF2's formation energies haven't been checked against measurements.", "r²SCAN": {"program": "VASP, shifted towards our DFT code", "charge": 0, "energy_eV": 5.96}, "HSE06": {"program": "our DFT code", "charge": 0, "energy_eV": 5.78, "by_charge_with_fermi_level_at_valence_band_top_eV": {"+1": 5.22, "0": 5.78}}, "rev-vdW-DF2": {"program": "VASP, shifted towards our DFT code", "charge": 0, "energy_eV": 5.7}, "agreement": {"on_the_sign": "they agree", "spread_eV": 0.26, "spread_as_percent_of_the_mean_size": 4}}, "explaining_quantities": {"about": "These are for the first supercell, and the charges that came out stable, except those whose energy is only an estimate. Each functional relaxes from the last one's structure, and stops once it's predicted to gain under 8 meV more (16 in r²SCAN, after its first step), so distances may be a few hundredths of an Å off its own minimum, or still the last one's. One k-point can split bonds that should be equal, by as much as 6% for a soft centre in a narrow gap, and so a splitting of that size doesn't show a real distortion. A guest's move off its site may be false too. Orbitals are Kohn–Sham ones at the supercell's one k-point, which misses the band edges, and count from that functional's own valence-band top with no correction for the cell's charge, so they aren't transition levels. The nearest atoms needn't all be bonded.", "host_band_edges_on_r²SCAN's_structure_with_the_mean_potentials_aligned": {"r²SCAN": {"valence_band_top_eV": 0.0, "conduction_band_bottom_eV": 5.66}, "HSE06": {"valence_band_top_eV": -0.84, "conduction_band_bottom_eV": 5.7}}, "host_static_permittivity_in_r²SCAN_principal_values": [9.8, 9.8, 9.8], "r²SCAN": {"moments_and_shares": "within VASP's atomic spheres", "nearest_atoms_of_the_replaced_atom_Å": {"O": [2.1, 2.1, 2.1, 2.1, 2.1, 2.1]}, "by_charge": {"+1": {"nearest_atoms_Å": {"O": [2.27, 2.27, 2.36, 2.36, 2.37, 2.37]}, "guest_off_its_site_Å": 0.0, "largest_move_of_a_host_atom_Å": 0.27, "percent_of_the_trapped_carrier_on_the_guest": 18}, "0": {"nearest_atoms_Å": {"O": [2.37, 2.37, 2.37, 2.37, 2.37, 2.38]}, "guest_off_its_site_Å": 0.0, "largest_move_of_a_host_atom_Å": 0.27, "the_cell's_moment_μB": 0, "highest_filled_orbital": {"eV": 0.35, "percent_on_the_guest": 13}, "lowest_empty_orbital": {"eV": 6.43, "percent_on_the_guest": 1}}}}, "HSE06": {"moments_and_shares": "Hirshfeld's and Voronoi's, in our DFT code", "nearest_atoms_of_the_replaced_atom_Å": {"O": [2.1, 2.1, 2.1, 2.1, 2.1, 2.1]}, "by_charge": {"+1": {"nearest_atoms_Å": {"O": [2.25, 2.27, 2.36, 2.36, 2.36, 2.37]}, "guest_off_its_site_Å": 0.01, "largest_move_of_a_host_atom_Å": 0.26, "the_cell's_moment_μB": 1, "moment_on_the_guest_μB": 0.14, "highest_filled_orbital": {"eV": 0.14, "percent_on_the_guest": 11}, "lowest_empty_orbital": {"eV": 1.32, "percent_on_the_guest": 16}}, "0": {"nearest_atoms_Å": {"O": [2.36, 2.36, 2.37, 2.37, 2.37, 2.37]}, "guest_off_its_site_Å": 0.0, "largest_move_of_a_host_atom_Å": 0.27, "the_cell's_moment_μB": 0, "highest_filled_orbital": {"eV": 0.3, "percent_on_the_guest": 12}, "lowest_empty_orbital": {"eV": 7.33, "percent_on_the_guest": 1}}}}, "DD-RSH-CAM": {"moments_and_shares": "Hirshfeld's and Voronoi's, in our DFT code", "nearest_atoms_of_the_replaced_atom_Å": {"O": [2.1, 2.1, 2.1, 2.1, 2.1, 2.1]}, "by_charge": {"+3": {"nearest_atoms_Å": {"O": [2.25, 2.26, 2.27, 2.29, 2.29, 2.29]}, "guest_off_its_site_Å": 0.03, "largest_move_of_a_host_atom_Å": 0.2, "the_cell's_moment_μB": 3, "moment_on_the_guest_μB": 0.31, "highest_filled_orbital": {"eV": -0.26, "percent_on_the_guest": 6}, "lowest_empty_orbital": {"eV": 3.55, "percent_on_the_guest": 13}}, "+2": {"nearest_atoms_Å": {"O": [2.26, 2.27, 2.28, 2.3, 2.37, 2.37]}, "guest_off_its_site_Å": 0.03, "largest_move_of_a_host_atom_Å": 0.27, "the_cell's_moment_μB": 2, "moment_on_the_guest_μB": 0.22, "highest_filled_orbital": {"eV": -0.04, "percent_on_the_guest": 10}, "lowest_empty_orbital": {"eV": 3.72, "percent_on_the_guest": 14}}, "+1": {"nearest_atoms_Å": {"O": [2.26, 2.3, 2.36, 2.36, 2.37, 2.37]}, "guest_off_its_site_Å": 0.03, "largest_move_of_a_host_atom_Å": 0.27, "the_cell's_moment_μB": 1, "moment_on_the_guest_μB": 0.11, "highest_filled_orbital": {"eV": 0.13, "percent_on_the_guest": 12}, "lowest_empty_orbital": {"eV": 3.9, "percent_on_the_guest": 14}}, "0": {"nearest_atoms_Å": {"O": [2.37, 2.37, 2.37, 2.37, 2.37, 2.37]}, "guest_off_its_site_Å": 0.0, "largest_move_of_a_host_atom_Å": 0.27, "the_cell's_moment_μB": 0, "highest_filled_orbital": {"eV": 0.26, "percent_on_the_guest": 12}, "lowest_empty_orbital": {"eV": 9.37, "percent_on_the_guest": 1}}}}}, "structure": {"host": {"relaxed_in": "r²SCAN", "relaxed_by": "our DFT code", "cell": {"a": 4.204}, "sites": [["Mg", "4a", 0, 0, 0], ["O", "4b", 0.5, 0.5, 0.5]], "starting_structure": "a measured one from the Crystallography Open Database"}, "defect_in_r²SCAN": {"supercell_vectors_Å": [[-6.306, 4.204, 6.306], [-6.306, -6.306, 4.204], [6.306, 4.204, 6.306]], "the_16_nearest_atoms_from_the_guest_by_charge_Å": {"+1": [["O", 0.0, 0.0, 2.27], ["O", 0.0, 0.0, -2.27], ["O", 0.0, 2.36, 0.0], ["O", 0.0, -2.36, 0.0], ["O", -2.37, 0.0, 0.0], ["O", 2.37, 0.0, 0.0], ["Mg", 0.0, 2.21, -2.13], ["Mg", 0.0, 2.21, 2.13], ["Mg", 0.0, -2.21, 2.13], ["Mg", 2.18, 2.17, 0.0], ["Mg", 0.0, -2.21, -2.13], ["Mg", 2.18, -2.17, 0.0], ["Mg", -2.18, 2.17, 0.0], ["Mg", -2.18, -2.17, 0.0], ["Mg", -2.22, 0.0, 2.14], ["Mg", 2.22, 0.0, 2.14]], "0": [["O", 0.0, -2.37, 0.01], ["O", 0.0, -0.01, -2.37], ["O", 0.0, 2.37, -0.01], ["O", 0.0, 0.01, 2.37], ["O", 2.37, 0.0, 0.0], ["O", -2.38, 0.0, 0.0], ["Mg", 0.0, -2.15, -2.15], ["Mg", 0.0, 2.16, -2.16], ["Mg", 0.0, -2.15, 2.16], ["Mg", 0.0, 2.16, 2.16], ["Mg", 2.16, -2.16, 0.01], ["Mg", -2.16, 0.0, -2.16], ["Mg", -2.16, -2.16, 0.0], ["Mg", 2.16, 0.0, -2.16], ["Mg", -2.16, 0.01, 2.16], ["Mg", 2.16, 2.16, 0.0]]}}}, "notes": {"on all the methods": ["Charges from +4 to −2 were calculated, in a supercell of 78 atoms whose images lie 9.9 Å apart. There, at one mean-value k-point, away from Γ, VASP relaxed 41 defect structures with PBEsol, and then, with r²SCAN, the best at each charge that the defect held. A relaxation stops, often at its first step in the second functional, once it is predicted to gain under 4 meV more in the first or 8 meV in the second (16 after its first step), and that gain is counted. One that runs out of steps may have up to 50 meV left. The size correction (after Kumagai and Oba) uses a static permittivity of 9.8. Of the structures in PBEsol, 16 began from random distortions, at charges of +3, +2, +1 and 0. Where PBEsol left other forms near the best there, the lowest few were relaxed in r²SCAN too. Last, two in PBEsol began from the best structure of a nearby charge. That stage found no clearly lower state that is counted.", "An electron that might trap itself beside it wasn't sought.", "Only the nearest neighbours are listed, so longer bonds may be left out.", "Every value leaves out spin–orbit coupling, which in r²SCAN hardly changes the host's gap.", "The host was relaxed with its symmetry kept. On a coarser k-mesh that both codes took, VASP's gap with the supercell's PAW files differs from our DFT code's in HSE06 by −0.033 eV (−0.5%), and in DD-RSH-CAM by −0.105 eV (−1.2%). The conduction-band bottom is set by our DFT code's gap, so depths below it from VASP's cells would change by as much against VASP's own.", "DD-RSH-CAM's share of exact exchange comes from the electronic permittivity in r²SCAN, and wasn't made self-consistent. Fitted to the screening in the random-phase approximation on r²SCAN's bands, its inverse range is 1.47 Å⁻¹.", "The search can still miss a lower structure. In 91 settled defects of a random sample, twelve further random starting structures at each charge that they held lowered the least energy at some Fermi level by over 0.1 eV in 11, in r²SCAN's first supercell. The median of those falls was 0.4 eV (17% of the gap), and the largest 1.9 eV. Counting unstable charges too, 27 of 424 states fell by over 0.1 eV. This record's values include no such further random structures.", "To scale any error here, 0.1 eV is 1.5% of this crystal's gap in HSE06. The tests and other runs of ours that the methods' notes cite mostly used earlier builds of the programs."], "on r²SCAN": ["Aligned by the mean electrostatic potential, HSE06's valence-band top lies 0.84 eV below r²SCAN's, and its conduction-band bottom 0.04 eV above r²SCAN's, whose gap is 5.66 eV with the supercell's settings. Unless it is said below, a deep level stays put while those edges move, so its depth changes by that edge's shift.", "With r²SCAN, VASP also relaxed the states that are stable or nearly so in a larger supercell, of 160 atoms whose images lie 12.6 Å apart, and corrected them likewise. That changed their energies by −0.11 eV at +1 with the hole trapped and −0.11 eV at 0. The results include those changes, while the structures and the relaxation that follows a capture are the first cell's. Any other charge takes the change of the nearest one that was repeated without a trapped carrier. Counting from the valence-band top, the first cell alone gave (+1/0) at 1.25 eV. A still larger cell might move the formation energy by up to as much again, either way.", "At the level (+1/0) the hole is localised on a pair of O that were 4.74 Å apart. Its energy is taken from the orbital that it empties, in the distorted cell with that orbital filled, since r²SCAN would spread it out, and moves with the valence-band top from r²SCAN to HSE06.", "At a charge of 0, it has 6 O at 2.37 Å, where Mg had 6 O at 2.10 Å. At a charge of +1 the defect has the localised hole. It is shared by two O, which close from 4.74 to 4.54 Å and hold 35% of its orbital each.", "At a charge of +1 the defect can capture an electron from the conduction-band bottom, which frees 5.29 eV. The atoms then move, by 1.1 amu^½ Å in mass-weighted distance, and give 1.02 eV to phonons, so the emission peaks at 4.26 eV. Of that relaxation, 0.50 eV is the correction for the cell's size, mostly for the ions' polarisation beyond it. The motion and its forces are only those within the cell. By the forces that set off that motion, the phonons' mean energy is 77 meV, and so the Huang–Rhys factor is 13. That makes the band 0.66 eV wide at half its height in the cold, and 0.70 eV at 300 K. The two states' parabolas cross 4.4 eV up, which is the classical barrier to capture without light. Any error in HSE06's gap passes into these energies. Stiff modes rule the phonons' mean energy, so the Huang–Rhys factor is a lower bound. In our tests of an earlier version of this method in GaN, emission peaks were 0.15 to 0.9 eV too low, or 4 to 26% of its gap.", "These further numbers aren't settled. A state at a charge of +2 isn't counted, since this method can't put a further, loosely held hole on the same footing as the trapped first one. If it is counted, then by r²SCAN's own states, at +4, +3, +2, +1 and 0, without the trapped one, (+2/+1) lies 0.39 eV above the valence-band top.", "By this method a hole also traps itself in the perfect crystal, by 0.33 eV, so no more than the rest of its depth binds it to the defect.", "O₂ is taken as no richer than at 1000 K and 1 bar, and all else is at 0 K.", "The supercell's shape and volume were held, and the strain around this Ba reaches its images, so the formation energies may be too high or too low.", "HSE06 often makes so wide a gap too narrow, by a few tenths of an eV or, in the widest, by over 2 eV, so levels may lie further from one edge or both than is given, and one just inside the true gap may be missed. The edges' error also passes into the formation energies of charged states, and of those with a shallow or localised carrier.", "The chemical potentials rest on energies at 0 K in r²SCAN, by our DFT code, of the elements, the host and any competing phases, each relaxed within its symmetry and searched for lower magnetic states in small cells. Those phases were picked from lists of known and predicted crystals by earlier calculations and learned potentials' estimates, so one may have been missed. Unmeasured cells that seem to be only the host with a little of the guest weren't counted.", "The formation energy depends only on the difference between the two chemical potentials, and other pairs may give the same."], "on HSE06": ["Our DFT code then relaxed the perfect cell and six of the defect's structures in HSE06, on the same lattice. The perfect cell's atoms hardly moved. The valence-band top is the perfect cell's highest level, moved by HSE06's step from its k-point to the true top, and the gap of 6.5 eV is HSE06's by our DFT code.", "At each structure's end our DFT code searched for a lower electronic state, with the net spin free. The atoms were held in that search, so it can miss a state that is lower only once they have moved. For the states that count it found none more than 0.03 eV lower.", "With r²SCAN, VASP also relaxed the states that are stable or nearly so in a larger supercell, of 160 atoms whose images lie 12.6 Å apart, and corrected them likewise. That changed their energies by −0.11 eV at +1 and −0.11 eV at 0. HSE06 wasn't run in that cell, and its energies at those charges are given the same changes. Any other charge takes the change of the nearest one that was repeated without a trapped carrier. Where its own hole is spread and not trapped, that state takes the change of the one without it.", "As the Fermi level rises through the gap, the defect's charge goes from +1 to 0. (+1/0) lies 0.56 eV above the valence-band top and 5.98 eV below the conduction-band bottom. No negative state was found to be stable in the gap.", "Counting from the valence-band top, the study from r²SCAN's energies, in the same gap, has (+1/0) at 1.25 eV. That study's energy at a charge of +1 isn't plain r²SCAN's, whose self-interaction tends to spread a carrier. The trapped hole's energy is taken from its orbital, as calculated in the same structure without that carrier.", "At a charge of 0, it has 6 O at 2.37 Å, where Mg had 6 O at 2.10 Å. At a charge of +1, with one unpaired electron and 71% of the atoms' spin on two O, it has 6 O at 2.25 to 2.37 Å, where Mg had 6 O at 2.10 Å.", "The defect's own relaxation in HSE06 gained 0.21 eV at +4, 0.06 eV at +3, 0.26 eV at +2, 0.22 eV at +1 and 0.00 eV at 0. With self-interaction taken out, the study in r²SCAN traps a hole 1.25 eV from the valence-band top, at a charge of +1. Methods can differ by half an eV or more on such a carrier, even on one structure.", "At a charge of +1 the defect can capture an electron from the conduction-band bottom, which frees 5.98 eV. The atoms then move, by 1.2 amu^½ Å in mass-weighted distance, and give 1.08 eV to phonons, so the emission peaks at 4.90 eV. Of that relaxation, 0.50 eV is the correction for the cell's size, mostly for the ions' polarisation beyond it. The motion and its forces are only those within the cell. By the forces that set off that motion, the phonons' mean energy is 77 meV, and so the Huang–Rhys factor is 14. That makes the band 0.68 eV wide at half its height in the cold, and 0.71 eV at 300 K. The two states' parabolas cross 5.6 eV up, which is the classical barrier to capture without light. Any error in HSE06's gap passes into these energies. Stiff modes rule the phonons' mean energy, so the Huang–Rhys factor is a lower bound. This hybrid's light, as it's calculated here, wasn't checked against measurement.", "HSE06 often makes so wide a gap too narrow, by a few tenths of an eV or, in the widest, by over 2 eV, so levels may lie further from one edge or both than is given, and one just inside the true gap may be missed.", "The search can miss holes that are trapped on separate anions, and the hybrid was given a further start for them only where its notes say so, on one choice of atoms. So a state with several holes may lie lower than any here, by some tenths of an eV or more, which would move or add levels on the valence band's side."], "on DD-RSH-CAM": ["Our DFT code then relaxed the perfect cell and six of the defect's structures in DD-RSH-CAM, on the same lattice. The perfect cell's atoms hardly moved. The valence-band top is the perfect cell's highest level, moved by DD-RSH-CAM's step from its k-point to the true top, and the gap of 8.5 eV is DD-RSH-CAM's by our DFT code. DD-RSH-CAM's share of exact exchange falls from 100% at short range to 33% at long range, which is the inverse of the crystal's electronic permittivity, and is half way between at 0.3 Å.", "At each structure's end our DFT code searched for a lower electronic state, with the net spin free. The atoms were held in that search, so it can miss a state that is lower only once they have moved. At a charge of +4 the state that counts is that search's, with opposed moments and no net spin, and lies 0.61 eV below the state with no net spin from which the search began, which is part of its gain on relaxing.", "With r²SCAN, VASP also relaxed the states that are stable or nearly so in a larger supercell, of 160 atoms whose images lie 12.6 Å apart, and corrected them likewise. That changed their energies by −0.11 eV at +1 and −0.11 eV at 0. DD-RSH-CAM wasn't run in that cell, and its energies at those charges are given the same changes. Any other charge takes the change of the nearest one that was repeated without a trapped carrier. Where its own hole is spread and not trapped, that state takes the change of the one without it.", "As the Fermi level rises through the gap, the defect's charge goes from +3 to +2, then +1, then 0. (+3/+2) lies 0.64 eV above the valence-band top and 7.89 eV below the conduction-band bottom. (+2/+1) lies 1.18 eV above the valence-band top and 7.35 eV below the conduction-band bottom. (+1/0) lies 1.74 eV above the valence-band top and 6.79 eV below the conduction-band bottom. No negative state was found to be stable in the gap.", "Counting from the valence-band top, the study from r²SCAN's energies, in HSE06's gap of 6.5 eV, has (+1/0) at 1.25 eV. That puts (+1/0) 5.29 eV below HSE06's conduction-band bottom. That study's energy at a charge of +1 isn't plain r²SCAN's, whose self-interaction tends to spread a carrier. The trapped hole's energy is taken from its orbital, as calculated in the same structure without that carrier.", "At a charge of 0, it has 6 O at 2.37 Å, where Mg had 6 O at 2.10 Å. At a charge of +1, with one unpaired electron and 66% of the atoms' spin on one O, it has 6 O at 2.26 to 2.37 Å, where Mg had 6 O at 2.10 Å. At a charge of +2, with two unpaired electrons and 66% of the atoms' spin on two O, it has 6 O at 2.26 to 2.37 Å, where Mg had 6 O at 2.10 Å. At a charge of +3, with three unpaired electrons and 77% of the atoms' spin on three O and one Ba, it has 6 O at 2.25 to 2.29 Å, where Mg had 6 O at 2.10 Å.", "The defect's own relaxation in DD-RSH-CAM gained 1.19 eV at +4, 0.35 eV at +3, 0.49 eV at +2, 0.39 eV at +1 and 0.01 eV at 0. With self-interaction taken out, the study in r²SCAN traps a hole 1.25 eV from the valence-band top, at a charge of +1. Methods can differ by half an eV or more on such a carrier, even on one structure.", "At a charge of +1 the defect can capture an electron from the conduction-band bottom, which frees 6.79 eV. The atoms then move, by 1.4 amu^½ Å in mass-weighted distance, and give 1.23 eV to phonons, so the emission peaks at 5.56 eV. Of that relaxation, 0.51 eV is the correction for the cell's size, mostly for the ions' polarisation beyond it. The motion and its forces are only those within the cell. By the forces that set off that motion, the phonons' mean energy is 73 meV, and so the Huang–Rhys factor is 17. That makes the band 0.71 eV wide at half its height in the cold, and 0.75 eV at 300 K. The two states' parabolas cross 6.3 eV up, which is the classical barrier to capture without light. Any error in DD-RSH-CAM's gap passes into these energies. Stiff modes rule the phonons' mean energy, so the Huang–Rhys factor is a lower bound. This hybrid's light, as it's calculated here, wasn't checked against measurement.", "In our tests on oxides of Zn, Cd or main-group metals, DD-RSH-CAM's gap was usually wider than the measured one, in nine of them by 0.7 eV on average. So this gap may be too wide, and levels may lie nearer one edge or both than is given.", "The search can miss holes that are trapped on separate anions, and the hybrid was given a further start for them only where its notes say so, on one choice of atoms. So a state with several holes may lie lower than any here, by some tenths of an eV or more, which would move or add levels on the valence band's side."]}, "run_times": ["HSE06 single point, with a search for lower states, in our DFT code, 2 runs (78 atoms): 124 to 170 s each on 8 vCPUs (AMD EPYC, Intel Xeon).", "HSE06 relaxation, with a search for lower states, in our DFT code, 7 runs (78 atoms): 87 to 3,089 s each on 8 vCPUs (AMD EPYC, Intel Xeon).", "HSE06 band edges of the host in our DFT code (2 atoms): 5 s on 16 vCPUs (AMD EPYC).", "DD-RSH-CAM single point, with a search for lower states, in our DFT code, 2 runs (78 atoms): 201 to 275 s each on 8 vCPUs (AMD EPYC, Intel Xeon).", "DD-RSH-CAM relaxation, with a search for lower states, in our DFT code, 7 runs (78 atoms): 150 to 8,526 s each on 8 vCPUs (AMD EPYC, Intel Xeon).", "DD-RSH-CAM band edges of the host in our DFT code (2 atoms): 6 s on 16 vCPUs (AMD EPYC).", "HSE06 single point of a reference in our DFT code, 2 runs (1 to 2 atoms): 19 to 24 s each on 8 vCPUs (AMD EPYC).", "r²SCAN single point, with a search for lower states, in our DFT code, 3 runs (78 atoms): 38 to 178 s each on 8 vCPUs (AMD EPYC, Intel Xeon).", "r²SCAN single point of a reference in our DFT code, 2 runs (1 to 2 atoms): 2 to 4 s each on 8 vCPUs (AMD EPYC)."]}